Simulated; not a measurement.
{"series": "Ions by the loss of NMe2 from SnH₄₋ₙ(NMe2)ₙ, in the gas", "what_changes": "the number of H ligands that NMe2 replaces, n", "about": "These values are gathered from the members' own records, and the series may have further members that aren't given here. A pair of members is compared in the methods that have both. The methods disagree on it if two put it in opposite orders, each by more than any stated margin, and it's otherwise too close to tell if one is within that margin. Signs are counted likewise. A percentage is null where the mean size is within the margin. Agreement between methods doesn't show that they're right.", "quantities": [{"quantity": "the threshold at 0 K of dissociative attachment, with the electron on what is lost, in eV", "methods_and_checks": ["A threshold is the least energy that an electron has to bring for the parts at rest, with no barrier or resonance calculated, and a negative one means that the step gives out energy. Single points in PySCF, in a triple-zeta basis with diffuse functions (quadruple zeta for CCSD(T)), on ωB97X-D3(BJ) structures, with a shared spin–orbit shift and, unless the value is vertical, zero-point energy. A member may never have been made. Each ion has the lowest form that any start reached. Other isomers weren't searched for, and may lie lower. Thresholds of attachment aren't checked against measurements."], "members": [{"member": "e⁻ + SnH3(NMe2) → SnH3 + NMe2⁻", "ωB97M-V": 2.05, "PBE0-D3(BJ)": 2.0, "r²SCAN-D4": 1.86, "B2GP-PLYP-D3(BJ)": 2.12, "CCSD(T)": 2.12}, {"member": "e⁻ + SnH2(NMe2)2 → SnH2(NMe2) + NMe2⁻", "ωB97M-V": 1.99, "PBE0-D3(BJ)": 1.89, "r²SCAN-D4": 1.69, "B2GP-PLYP-D3(BJ)": 2.02, "CCSD(T)": 2.07}, {"member": "e⁻ + Sn(NMe2)4 → Sn(NMe2)3 + NMe2⁻", "ωB97M-V": 1.96, "PBE0-D3(BJ)": 1.77, "r²SCAN-D4": 1.47, "B2GP-PLYP-D3(BJ)": 1.93}], "agreement": {"margin": 0.05, "all methods": {"on_each_member's_sign": {"agree": 3, "disagree": 0}, "on_each_pair's_order": {"agree": 1, "disagree": 0, "too_close_to_tell": 2}}, "PBE0-D3(BJ) against ωB97M-V": {"on_each_member's_sign": {"agree": 3, "disagree": 0}, "on_each_pair's_order": {"agree": 2, "disagree": 0, "too_close_to_tell": 1}, "mean_difference": -0.113, "mean_absolute_difference_as_percent_of_the_mean_size": 5.7, "mean_absolute_difference_in_changes_between_members_as_percent_of_their_mean_size": 155.6}, "r²SCAN-D4 against ωB97M-V": {"on_each_member's_sign": {"agree": 3, "disagree": 0}, "on_each_pair's_order": {"agree": 2, "disagree": 0, "too_close_to_tell": 1}, "mean_difference": -0.327, "mean_absolute_difference_as_percent_of_the_mean_size": 16.3, "mean_absolute_difference_in_changes_between_members_as_percent_of_their_mean_size": 333.3}, "B2GP-PLYP-D3(BJ) against ωB97M-V": {"on_each_member's_sign": {"agree": 3, "disagree": 0}, "on_each_pair's_order": {"agree": 2, "disagree": 0, "too_close_to_tell": 1}, "mean_difference": 0.0233, "mean_absolute_difference_as_percent_of_the_mean_size": 2.2, "mean_absolute_difference_in_changes_between_members_as_percent_of_their_mean_size": 111.1}, "CCSD(T) against ωB97M-V": {"on_each_member's_sign": {"agree": 2, "disagree": 0}, "on_each_pair's_order": {"agree": 0, "disagree": 0, "too_close_to_tell": 1}, "mean_difference": 0.075, "mean_absolute_difference_as_percent_of_the_mean_size": 3.7, "mean_absolute_difference_in_changes_between_members_as_percent_of_their_mean_size": 16.7}}}, {"quantity": "the threshold at 0 K of dissociative ionisation, in eV", "methods_and_checks": ["A threshold is the least energy that an electron has to bring for the parts at rest, with no barrier or resonance calculated, and a negative one means that the step gives out energy. Single points in PySCF, in a triple-zeta basis with diffuse functions (quadruple zeta for CCSD(T)), on ωB97X-D3(BJ) structures, with a shared spin–orbit shift and, unless the value is vertical, zero-point energy. A member may never have been made. Each ion has the lowest form that any start reached. Other isomers weren't searched for, and may lie lower. The check that follows covers only the members that are marked as within it. On 16 measured thresholds of dissociative ionisation (of halomethanes, three hydrides and three carbonyls), ωB97M-V is off by a mean of 0.25 eV (2.1%), which passes the limit of 3% that was set beforehand, as do its trends."], "members": [{"member": "e⁻ + SnH3(NMe2) → SnH3⁺ + NMe2 + 2 e⁻", "ωB97M-V": 10.08, "PBE0-D3(BJ)": 10.03, "r²SCAN-D4": 10.0, "B2GP-PLYP-D3(BJ)": 10.15, "CCSD(T)": 10.25}, {"member": "e⁻ + SnH2(NMe2)2 → SnH2(NMe2)⁺ + NMe2 + 2 e⁻", "ωB97M-V": 9.1, "PBE0-D3(BJ)": 8.95, "r²SCAN-D4": 8.85, "B2GP-PLYP-D3(BJ)": 9.04, "CCSD(T)": 9.15}, {"member": "e⁻ + Sn(NMe2)4 → Sn(NMe2)3⁺ + NMe2 + 2 e⁻", "ωB97M-V": 8.7, "PBE0-D3(BJ)": 8.5, "r²SCAN-D4": 8.39, "B2GP-PLYP-D3(BJ)": 8.62}], "agreement": {"margin": 0.05, "all methods": {"on_each_member's_sign": {"agree": 3, "disagree": 0}, "on_each_pair's_order": {"agree": 3, "disagree": 0}}, "PBE0-D3(BJ) against ωB97M-V": {"on_each_member's_sign": {"agree": 3, "disagree": 0}, "on_each_pair's_order": {"agree": 3, "disagree": 0}, "mean_difference": -0.133, "mean_absolute_difference_as_percent_of_the_mean_size": 1.4, "mean_absolute_difference_in_changes_between_members_as_percent_of_their_mean_size": 10.9}, "r²SCAN-D4 against ωB97M-V": {"on_each_member's_sign": {"agree": 3, "disagree": 0}, "on_each_pair's_order": {"agree": 3, "disagree": 0}, "mean_difference": -0.213, "mean_absolute_difference_as_percent_of_the_mean_size": 2.3, "mean_absolute_difference_in_changes_between_members_as_percent_of_their_mean_size": 16.7}, "B2GP-PLYP-D3(BJ) against ωB97M-V": {"on_each_member's_sign": {"agree": 3, "disagree": 0}, "on_each_pair's_order": {"agree": 3, "disagree": 0}, "mean_difference": -0.0233, "mean_absolute_difference_as_percent_of_the_mean_size": 0.8, "mean_absolute_difference_in_changes_between_members_as_percent_of_their_mean_size": 10.9}, "CCSD(T) against ωB97M-V": {"on_each_member's_sign": {"agree": 2, "disagree": 0}, "on_each_pair's_order": {"agree": 1, "disagree": 0}, "mean_difference": 0.11, "mean_absolute_difference_as_percent_of_the_mean_size": 1.1, "mean_absolute_difference_in_changes_between_members_as_percent_of_their_mean_size": 12.2}}}, {"quantity": "the threshold at 0 K of dissociative attachment, with the electron on what remains, in eV", "methods_and_checks": ["A threshold is the least energy that an electron has to bring for the parts at rest, with no barrier or resonance calculated, and a negative one means that the step gives out energy. Single points in PySCF, in a triple-zeta basis with diffuse functions (quadruple zeta for CCSD(T)), on ωB97X-D3(BJ) structures, with a shared spin–orbit shift and, unless the value is vertical, zero-point energy. A member may never have been made. Each ion has the lowest form that any start reached. Other isomers weren't searched for, and may lie lower. Thresholds of attachment aren't checked against measurements."], "members": [{"member": "e⁻ + SnH3(NMe2) → SnH3⁻ + NMe2", "ωB97M-V": 0.65, "PBE0-D3(BJ)": 0.57, "r²SCAN-D4": 0.41, "B2GP-PLYP-D3(BJ)": 0.77, "CCSD(T)": 0.74}, {"member": "e⁻ + SnH2(NMe2)2 → SnH2(NMe2)⁻ + NMe2", "ωB97M-V": 0.57, "PBE0-D3(BJ)": 0.51, "r²SCAN-D4": 0.33, "B2GP-PLYP-D3(BJ)": 0.66, "CCSD(T)": 0.67}, {"member": "e⁻ + Sn(NMe2)4 → Sn(NMe2)3⁻ + NMe2", "ωB97M-V": 0.12, "PBE0-D3(BJ)": 0.05, "r²SCAN-D4": -0.19, "B2GP-PLYP-D3(BJ)": 0.18}], "agreement": {"margin": 0.05, "all methods": {"on_each_member's_sign": {"agree": 2, "disagree": 1}, "on_each_pair's_order": {"agree": 3, "disagree": 0}}, "PBE0-D3(BJ) against ωB97M-V": {"on_each_member's_sign": {"agree": 2, "disagree": 0, "too_close_to_tell": 1}, "on_each_pair's_order": {"agree": 3, "disagree": 0}, "mean_difference": -0.07, "mean_absolute_difference_as_percent_of_the_mean_size": 15.7, "mean_absolute_difference_in_changes_between_members_as_percent_of_their_mean_size": 3.8}, "r²SCAN-D4 against ωB97M-V": {"on_each_member's_sign": {"agree": 2, "disagree": 1}, "on_each_pair's_order": {"agree": 3, "disagree": 0}, "mean_difference": -0.263, "mean_absolute_difference_as_percent_of_the_mean_size": 59.0, "mean_absolute_difference_in_changes_between_members_as_percent_of_their_mean_size": 13.2}, "B2GP-PLYP-D3(BJ) against ωB97M-V": {"on_each_member's_sign": {"agree": 3, "disagree": 0}, "on_each_pair's_order": {"agree": 3, "disagree": 0}, "mean_difference": 0.09, "mean_absolute_difference_as_percent_of_the_mean_size": 20.1, "mean_absolute_difference_in_changes_between_members_as_percent_of_their_mean_size": 11.3}, "CCSD(T) against ωB97M-V": {"on_each_member's_sign": {"agree": 2, "disagree": 0}, "on_each_pair's_order": {"agree": 1, "disagree": 0}, "mean_difference": 0.095, "mean_absolute_difference_as_percent_of_the_mean_size": 15.6, "mean_absolute_difference_in_changes_between_members_as_percent_of_their_mean_size": 12.5}}}]}